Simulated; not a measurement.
{"material": "Aem2 Ta₃S₂(010) on P6₂22 NbSi₂(10-10)", "family": "joints between two conductors", "design": {"substrate": "NbSi2", "film": "Ta3S2", "fit": 1}, "method": "One abrupt interface between two stoichiometric slabs in vacuum, at 0 K, with the film strained to the substrate. Indices are on the axes of each space group's standard setting. Each crystal was relaxed beforehand in r²SCAN+rVV10 in VASP. The learned potential PET-MAD ranked its faces and endings, and with D3 chose the arrangement, and but for magnetic metals and some other magnets set the film's thinning and inner displacements and each slab's far face, which DFT holds as they are. r²SCAN+rVV10 in our DFT code (PAW, 480 eV, dipole correction) relaxed up to 6 Å on each side of the interface, and the same atoms of each slab alone, for up to three pairs of endings. The values are those of the pair with the highest work of separation less the cost of its two cuts, which is the potential's less what the bare slabs gain in DFT.", "check_against_measurements": {"summary": "The works were compared with published values for 30 pairs. The 6 pairs of solid elements, whose values rest on estimated surface energies, were 0.27 J/m² off (root mean square), but the 24 of a metal on a carbide, nitride or boride, mostly measured as liquid drops and then raised by 28% (the median by which the solid metals' calculated surface energies exceed their liquids' measured surface tensions), were 1.3 J/m² too high on average, and their differences hardly beat predicting none (1.15 against 1.26 J/m²). The work functions of 41 faces, nearly all of elements, were 0.31 eV off, and 0.11 eV too low on average. Works between other compounds, and the distance, are unchecked. About a fifth of the library was added after this comparison: most of its magnets, ordered alloys and semimetals, every crystal of over 24 atoms, and those with Pr, Nd or a noble gas.", "properties": {"work of separation": {"bar": "missed, with an error in a change of 1.18 J/m², against a bar of 0.45 and 1.44 for predicting no change", "least_change_taken_as_resolved": "1.45 J/m²"}, "contact potential": {"bar": "missed, with an error in a change of 0.41 eV, against a bar of 0.30 and 0.82 for predicting no change", "least_change_taken_as_resolved": "0.45 eV"}}}, "warnings": ["Nothing tests how far the two crystals would react in time, or whether this interface could be grown. Other faces, endings or oxygen contents can give very different values."], "substrate": {"formula": "NbSi2", "space_group": "P6_222", "lattice_lengths_A": [4.785, 4.785, 6.576], "face": "(10-10)", "cells_in_the_ending": 1, "outer_planes_before_relaxing": "Nb, Si₂ at 0.7 Å, Si at 1.3 Å, Nb₂ at 2.1 Å", "on_the_relaxed_bare_face": "each element's outermost atom lies at a depth of 0.0 Å for Nb and 0.5 Å for Si", "bare_work_function_eV": 3.6}, "film": {"formula": "Ta3S2", "space_group": "Aem2", "lattice_lengths_A": [7.476, 17.226, 5.619], "face": "(010)", "cells_in_the_ending": 1, "outer_planes_before_relaxing": "S₂, Ta₂S₂ at 1.2 Å, Ta₂ at 2.2 Å", "on_the_relaxed_bare_face": "each element's outermost atom lies at a depth of 0.0 Å for S and 1.3 Å for Ta", "note": "The lattice lengths are the unstrained crystal's, and the bare levels the strained film's.", "bare_work_function_eV": 4.94}, "fit": "3 cells of Ta₃S₂(010) on 4 of NbSi₂(10-10), with [101] along [1-210], in 125.8 Å² and 228 atoms; the film is strained by +3.8% and −3.8% in the plane and +0.5% along its normal", "values": {"work_of_separation_J_per_m2": 1.33, "shortest_distance_across_A": 2.3, "contact_potential_eV": 1.34}, "standard_errors": {}, "definitions": {"work_of_separation_J_per_m2": "The energy to part the interface into two relaxed slabs, with the film still strained.", "shortest_distance_across_A": "The shortest distance between an atom of the substrate and one of the film.", "contact_potential_eV": "The film's work function less the substrate's, on the bare faces that join."}, "search": ["the learned potential PET-MAD, with D3's dispersion, relaxed 48 placings of 3 pairs of endings, and has a work of separation of 1.75 J/m² for this one", "NbSi₂ ends, before relaxing and in one cell of its face, in Nb, Si₂ at 0.7 Å, Si at 1.3 Å, Nb₂ at 2.1 Å", "Ta₃S₂ ends, before relaxing and in one cell of its face, in S₂, Ta₂S₂ at 1.2 Å, Ta₂ at 2.2 Å"], "other_endings": ["in the same DFT with NbSi₂ ending in Si₂, Si at 0.7 Å, Nb₂ at 1.4 Å, Si at 2.2 Å, which ranks 0.55 J/m² behind: contact potential +0.48 eV and work of separation 0.76 J/m², with a bare work function of 4.46 eV for NbSi₂ and S–Si nearest across (its joined cell's furthest atom, of Si, moved 0.44 Å)", "in the same DFT with NbSi₂ ending in Si₂, Nb at 0.7 Å, Si₂ at 1.3 Å, Si at 2.0 Å, which ranks 0.74 J/m² behind: contact potential +0.13 eV and work of separation 0.85 J/m², with a bare work function of 4.80 eV for NbSi₂ and S–Si nearest across (its joined cell's furthest atom, of Si, moved 0.94 Å)"], "bonding": "shortest distance across 2.30 Å (S–Si, the film's atom first); contacts within 1.17 times their covalent radii and 0.7 Å of both atoms' shortest: S–Si 2.4 per nm² at 2.30–2.36 Å, S–Nb 7.9 per nm² at 2.38–3.12 Å, Ta–Nb 1.6 per nm² at 2.98–3.08 Å, Ta–Si 0.8 per nm² at 3.18 Å", "structure": {"cell_A": [[9.569, 0.0, 0.0], [0.0, 13.151, 0.0], [0.0, 0.0, 43.2]], "symbols": "Si Si Si Nb Nb Si Si Si Nb Si Si Si Nb Nb Si Si Si Nb Si Si Si Nb Nb Si Si Si Nb Si Si Si Nb Nb Si Si Si Nb Si Si Si Nb Nb Si Si Si Nb Si Si Si Nb Nb Si Si Si Nb Si Si Si Nb Nb Si Si Si Nb Si Si Si Nb Nb Si Si Si Nb Si Si Si Nb Nb Si Si Si Nb Si Si Si Nb Nb Si Si Si Nb Si Si Si Nb Nb Si Si Si Nb Si Si Si Nb Nb Si Si Si Nb S S Ta Ta S S Ta Ta Ta Ta Ta Ta Ta Ta S S Ta Ta S S S S Ta Ta S S Ta Ta Ta Ta Ta Ta Ta Ta S S Ta Ta S S S S Ta Ta S S Ta Ta Ta Ta Ta Ta Ta Ta S S Ta Ta S S S S Ta Ta S S Ta Ta Ta Ta Ta Ta Ta Ta S S Ta Ta S S S S Ta Ta S S Ta Ta Ta Ta Ta Ta Ta Ta S S Ta Ta S S S S Ta Ta S S Ta Ta Ta Ta Ta Ta Ta Ta S S Ta Ta S S", "substrate_atoms": 108, "positions_from_the_learned_potential_A": [[1.04, 0.24, 7.3], [3.75, 4.14, 7.3], [2.4, 2.19, 7.7], [3.55, 13.13, 8.42], [1.24, 4.4, 8.42], [4.79, 2.19, 9.02], [3.66, 4.41, 9.86], [1.13, 13.13, 9.86], [2.39, 2.19, 10.48], [3.64, 0.02, 11.13], [1.14, 4.37, 11.12], [0.0, 2.19, 11.74], [1.2, 0.0, 12.53], [3.59, 4.38, 12.53], [2.39, 2.2, 13.26], [1.25, 4.38, 13.94], [3.52, 0.01, 13.92], [4.79, 2.19, 14.57], [1.24, 0.01, 15.23], [3.54, 4.38, 15.25], [2.38, 2.2, 15.82], [3.61, 0.04, 16.57], [1.17, 4.38, 16.59], [4.81, 2.19, 17.5], [3.48, 4.3, 17.94], [1.27, 13.09, 17.98], [2.28, 2.14, 18.5], [1.04, 6.82, 7.3], [3.75, 10.72, 7.3], [2.4, 8.76, 7.7], [3.55, 6.55, 8.42], [1.24, 10.98, 8.42], [4.79, 8.76, 9.02], [3.66, 10.98, 9.86], [1.13, 6.55, 9.86], [2.39, 8.77, 10.48], [3.64, 6.59, 11.13], [1.14, 10.94, 11.12], [0.0, 8.77, 11.74], [1.2, 6.58, 12.53], [3.59, 10.96, 12.53], [2.4, 8.76, 13.3], [1.25, 10.96, 13.93], [3.53, 6.57, 13.96], [4.78, 8.76, 14.6], [1.27, 6.58, 15.24], [3.53, 10.98, 15.19], [2.41, 8.76, 15.94], [3.6, 6.57, 16.69], [1.2, 10.96, 16.6], [4.78, 8.77, 17.6], [3.53, 10.9, 17.76], [1.25, 6.65, 17.98], [2.41, 8.87, 18.81], [5.82, 0.24, 7.3], [8.53, 4.14, 7.3], [7.18, 2.19, 7.7], [8.33, 13.13, 8.42], [6.03, 4.4, 8.42], [0.0, 2.19, 9.02], [8.44, 4.41, 9.86], [5.91, 13.13, 9.86], [7.18, 2.19, 10.48], [8.43, 0.02, 11.13], [5.93, 4.37, 11.12], [4.79, 2.19, 11.74], [5.98, 0.0, 12.53], [8.37, 4.38, 12.53], [7.18, 2.19, 13.28], [6.04, 4.38, 13.94], [8.31, 0.0, 13.94], [9.55, 2.19, 14.55], [6.04, 0.02, 15.26], [8.3, 4.37, 15.25], [7.17, 2.18, 15.92], [8.36, 13.14, 16.64], [5.97, 4.35, 16.64], [9.47, 2.23, 17.33], [8.31, 4.41, 18.03], [6.03, 0.09, 17.96], [7.27, 2.25, 18.81], [5.82, 6.82, 7.3], [8.53, 10.72, 7.3], [7.18, 8.76, 7.7], [8.33, 6.55, 8.42], [6.03, 10.98, 8.42], [0.0, 8.76, 9.02], [8.44, 10.98, 9.86], [5.91, 6.55, 9.86], [7.18, 8.77, 10.48], [8.43, 6.59, 11.13], [5.93, 10.94, 11.12], [4.79, 8.77, 11.74], [5.98, 6.58, 12.53], [8.37, 10.96, 12.53], [7.18, 8.76, 13.28], [6.03, 10.96, 13.94], [8.32, 6.57, 13.93], [0.01, 8.76, 14.6], [6.04, 6.55, 15.2], [8.31, 10.97, 15.19], [7.18, 8.76, 15.88], [8.41, 6.58, 16.59], [5.97, 10.96, 16.61], [0.06, 8.75, 17.52], [8.36, 10.84, 17.74], [6.04, 6.63, 17.77], [7.23, 8.74, 18.61], [1.67, 0.35, 35.9], [8.41, 8.29, 35.89], [3.98, 11.01, 34.59], [6.85, 9.71, 34.61], [1.7, 10.15, 34.62], [8.46, 11.53, 34.61], [1.22, 12.4, 33.68], [0.06, 8.34, 33.68], [2.21, 1.63, 32.22], [7.01, 8.22, 32.23], [2.42, 9.99, 32.25], [8.35, 10.83, 32.25], [0.06, 8.31, 30.81], [1.24, 12.4, 30.83], [8.47, 11.55, 29.93], [1.64, 10.16, 29.93], [6.85, 9.69, 29.8], [3.95, 11.01, 29.82], [8.52, 8.32, 28.64], [1.58, 0.26, 28.64], [3.18, 11.22, 27.21], [6.93, 10.52, 27.21], [2.35, 0.05, 26.04], [8.45, 7.51, 26.05], [0.05, 12.35, 25.91], [0.5, 9.36, 25.92], [2.84, 10.22, 25.02], [8.04, 10.5, 25.04], [3.79, 12.58, 23.63], [5.43, 10.42, 23.63], [0.8, 12.17, 23.58], [0.42, 8.66, 23.56], [8.09, 10.5, 22.18], [2.81, 10.18, 22.18], [0.49, 9.33, 21.13], [0.06, 12.33, 21.22], [8.46, 7.46, 21.25], [2.35, 0.03, 21.22], [6.8, 10.63, 20.06], [3.32, 11.27, 20.0], [4.86, 9.12, 35.9], [2.03, 3.91, 35.89], [7.17, 6.63, 34.59], [0.47, 5.32, 34.61], [4.89, 5.77, 34.62], [2.08, 7.15, 34.61], [4.41, 8.02, 33.68], [3.25, 3.95, 33.68], [5.4, 10.4, 32.22], [0.63, 3.84, 32.23], [5.61, 5.6, 32.25], [1.98, 6.44, 32.25], [3.25, 3.93, 30.81], [4.43, 8.02, 30.83], [2.09, 7.17, 29.93], [4.83, 5.77, 29.93], [0.47, 5.31, 29.8], [7.14, 6.62, 29.82], [2.14, 3.94, 28.64], [4.77, 9.02, 28.64], [6.37, 6.83, 27.21], [0.55, 6.14, 27.21], [5.54, 8.82, 26.04], [2.07, 3.13, 26.05], [3.24, 7.96, 25.91], [3.69, 4.98, 25.92], [6.03, 5.83, 25.02], [1.66, 6.12, 25.04], [6.98, 8.19, 23.63], [8.62, 6.01, 23.61], [3.95, 7.82, 23.54], [3.61, 4.26, 23.6], [1.69, 6.12, 22.22], [6.0, 5.78, 22.2], [3.7, 4.99, 21.25], [3.28, 7.95, 21.09], [2.15, 3.1, 21.26], [5.59, 8.83, 21.22], [0.55, 6.09, 20.07], [6.38, 6.84, 20.03], [8.05, 4.74, 35.9], [5.22, 12.68, 35.89], [0.79, 2.24, 34.59], [3.66, 0.94, 34.61], [8.08, 1.38, 34.62], [5.27, 2.76, 34.61], [7.6, 3.63, 33.68], [6.44, 12.72, 33.68], [8.59, 6.01, 32.22], [3.82, 12.6, 32.23], [8.8, 1.22, 32.25], [5.17, 2.06, 32.25], [6.44, 12.69, 30.81], [7.62, 3.64, 30.83], [5.28, 2.78, 29.93], [8.02, 1.39, 29.93], [3.66, 0.93, 29.8], [0.76, 2.24, 29.82], [5.33, 12.71, 28.64], [7.96, 4.64, 28.64], [9.56, 2.45, 27.21], [3.74, 1.75, 27.21], [8.73, 4.44, 26.04], [5.26, 11.89, 26.05], [6.43, 3.58, 25.91], [6.88, 0.59, 25.92], [9.22, 1.45, 25.02], [4.85, 1.73, 25.04], [0.6, 3.81, 23.61], [2.24, 1.63, 23.64], [7.17, 3.42, 23.56], [6.8, 13.04, 23.59], [4.91, 1.78, 22.27], [9.23, 1.41, 22.2], [6.92, 0.65, 21.23], [6.43, 3.59, 21.12], [5.28, 11.99, 21.26], [8.76, 4.35, 21.15], [3.88, 1.62, 20.16], [0.16, 2.4, 19.96]], "relaxed_positions_A": [[1.04, 0.24, 7.3], [3.75, 4.14, 7.3], [2.4, 2.19, 7.7], [3.55, 13.13, 8.42], [1.24, 4.4, 8.42], [4.79, 2.19, 9.02], [3.66, 4.41, 9.86], [1.13, 13.13, 9.86], [2.39, 2.19, 10.48], [3.64, 0.02, 11.13], [1.14, 4.37, 11.12], [0.0, 2.19, 11.74], [1.2, 0.0, 12.53], [3.59, 4.38, 12.53], [2.38, 2.2, 13.25], [1.24, 4.38, 13.94], [3.52, 0.01, 13.93], [4.78, 2.19, 14.61], [1.24, 0.02, 15.27], [3.5, 4.36, 15.27], [2.37, 2.19, 15.83], [3.6, 0.02, 16.59], [1.14, 4.36, 16.61], [4.82, 2.14, 17.46], [3.43, 4.31, 17.98], [1.3, 13.09, 18.03], [2.29, 2.14, 18.52], [1.04, 6.82, 7.3], [3.75, 10.72, 7.3], [2.4, 8.76, 7.7], [3.55, 6.55, 8.42], [1.24, 10.98, 8.42], [4.79, 8.76, 9.02], [3.66, 10.98, 9.86], [1.13, 6.55, 9.86], [2.39, 8.77, 10.48], [3.64, 6.59, 11.13], [1.14, 10.94, 11.12], [0.0, 8.77, 11.74], [1.2, 6.58, 12.53], [3.59, 10.96, 12.53], [2.39, 8.76, 13.28], [1.24, 10.96, 13.95], [3.54, 6.57, 13.97], [4.78, 8.76, 14.62], [1.28, 6.58, 15.24], [3.49, 10.95, 15.2], [2.4, 8.75, 15.93], [3.62, 6.56, 16.71], [1.15, 10.94, 16.65], [4.78, 8.76, 17.64], [3.49, 10.86, 17.78], [1.31, 6.65, 17.97], [2.42, 8.83, 18.79], [5.82, 0.24, 7.3], [8.53, 4.14, 7.3], [7.18, 2.19, 7.7], [8.33, 13.13, 8.42], [6.03, 4.4, 8.42], [0.0, 2.19, 9.02], [8.44, 4.41, 9.86], [5.91, 13.13, 9.86], [7.18, 2.19, 10.48], [8.43, 0.02, 11.13], [5.93, 4.37, 11.12], [4.79, 2.19, 11.74], [5.98, 0.0, 12.53], [8.37, 4.38, 12.53], [7.17, 2.19, 13.27], [6.03, 4.37, 13.95], [8.31, 0.0, 13.96], [9.55, 2.2, 14.58], [6.05, 0.01, 15.28], [8.28, 4.36, 15.27], [7.16, 2.18, 15.91], [8.34, 13.14, 16.69], [5.94, 4.35, 16.67], [9.46, 2.21, 17.37], [8.24, 4.4, 18.1], [6.02, -0.01, 18.16], [7.21, 2.21, 18.76], [5.82, 6.82, 7.3], [8.53, 10.72, 7.3], [7.18, 8.76, 7.7], [8.33, 6.55, 8.42], [6.03, 10.98, 8.42], [0.0, 8.76, 9.02], [8.44, 10.98, 9.86], [5.91, 6.55, 9.86], [7.18, 8.77, 10.48], [8.43, 6.59, 11.13], [5.93, 10.94, 11.12], [4.79, 8.77, 11.74], [5.98, 6.58, 12.53], [8.37, 10.96, 12.53], [7.17, 8.77, 13.26], [6.02, 10.96, 13.94], [8.32, 6.57, 13.95], [0.0, 8.76, 14.62], [6.06, 6.56, 15.22], [8.28, 10.96, 15.21], [7.18, 8.76, 15.87], [8.44, 6.58, 16.63], [5.92, 10.95, 16.61], [0.06, 8.74, 17.61], [8.3, 10.82, 17.74], [6.09, 6.63, 17.79], [7.2, 8.72, 18.59], [1.78, 0.41, 35.99], [8.52, 8.35, 35.98], [4.09, 11.06, 34.68], [6.96, 9.76, 34.7], [1.81, 10.21, 34.71], [8.57, 11.59, 34.69], [1.34, 12.45, 33.76], [0.17, 8.39, 33.77], [2.32, 1.68, 32.31], [7.12, 8.27, 32.31], [2.53, 10.04, 32.34], [8.47, 10.88, 32.34], [0.18, 8.36, 30.9], [1.36, 12.46, 30.92], [8.58, 11.61, 30.02], [1.76, 10.21, 30.02], [6.97, 9.75, 29.89], [4.06, 11.06, 29.9], [8.64, 8.38, 28.73], [1.69, 0.31, 28.73], [3.29, 11.27, 27.3], [7.05, 10.58, 27.3], [2.47, 0.11, 26.12], [8.56, 7.56, 26.14], [0.16, 12.4, 26.0], [0.61, 9.42, 26.0], [2.95, 10.27, 25.11], [8.15, 10.55, 25.13], [3.92, 12.62, 23.69], [5.55, 10.45, 23.68], [0.91, 12.25, 23.67], [0.53, 8.71, 23.65], [8.17, 10.56, 22.27], [2.93, 10.25, 22.23], [0.61, 9.43, 21.26], [0.16, 12.4, 21.32], [8.59, 7.51, 21.29], [2.47, 0.08, 21.27], [7.0, 10.62, 20.14], [3.41, 11.32, 20.03], [4.97, 9.17, 35.99], [2.14, 3.96, 35.98], [7.28, 6.68, 34.68], [0.58, 5.38, 34.7], [5.0, 5.82, 34.71], [2.19, 7.2, 34.69], [4.53, 8.07, 33.76], [3.36, 4.01, 33.77], [5.51, 10.45, 32.31], [0.74, 3.89, 32.31], [5.72, 5.66, 32.34], [2.09, 6.5, 32.34], [3.37, 3.98, 30.9], [4.54, 8.07, 30.92], [2.2, 7.22, 30.02], [4.95, 5.83, 30.02], [0.59, 5.37, 29.89], [7.25, 6.68, 29.9], [2.26, 3.99, 28.73], [4.88, 9.08, 28.73], [6.48, 6.89, 27.3], [0.67, 6.19, 27.3], [5.66, 8.87, 26.12], [2.18, 3.18, 26.14], [3.35, 8.02, 26.0], [3.8, 5.03, 26.0], [6.14, 5.89, 25.11], [1.77, 6.17, 25.13], [7.12, 8.23, 23.69], [8.74, 6.05, 23.67], [4.07, 7.89, 23.64], [3.7, 4.33, 23.69], [1.79, 6.18, 22.27], [6.1, 5.86, 22.26], [3.81, 5.06, 21.33], [3.36, 8.02, 21.19], [2.28, 3.16, 21.31], [5.69, 8.86, 21.27], [0.65, 6.11, 20.1], [6.52, 6.87, 20.1], [8.16, 4.79, 35.99], [5.33, 12.73, 35.98], [0.9, 2.3, 34.68], [3.77, 1.0, 34.7], [8.19, 1.44, 34.71], [5.38, 2.82, 34.69], [7.71, 3.69, 33.76], [6.55, 12.78, 33.77], [8.7, 6.07, 32.31], [3.93, 12.66, 32.31], [8.91, 1.27, 32.34], [5.28, 2.11, 32.34], [6.56, 12.75, 30.9], [7.73, 3.69, 30.92], [5.39, 2.84, 30.02], [8.14, 1.44, 30.02], [3.78, 0.98, 29.89], [0.87, 2.29, 29.9], [5.45, 12.76, 28.73], [8.07, 4.69, 28.73], [9.67, 2.5, 27.3], [3.86, 1.81, 27.3], [8.85, 4.49, 26.12], [5.37, 11.95, 26.14], [6.54, 3.63, 26.0], [6.99, 0.65, 26.0], [9.33, 1.5, 25.11], [4.96, 1.79, 25.13], [0.74, 3.84, 23.69], [2.36, 1.66, 23.71], [7.28, 3.49, 23.65], [6.88, 13.1, 23.68], [4.99, 1.84, 22.3], [9.34, 1.49, 22.27], [7.02, 0.72, 21.32], [6.54, 3.64, 21.24], [5.41, 12.03, 21.25], [8.88, 4.4, 21.22], [3.94, 1.7, 20.17], [0.27, 2.48, 20.05]], "largest_force_eV_per_A": 0.047}, "run_times": ["structure search with the learned potential PET-MAD and D3 (228 atoms): 501 s on 16 vCPUs (AMD EPYC).", "r²SCAN+rVV10 relaxation of a slab in our DFT code, 7 runs (108 to 228 atoms): 140 to 1,282 s each on 16 vCPUs (Intel Xeon).", "r²SCAN+rVV10 single point of a slab in our DFT code, 3 runs (228 atoms): 325 to 468 s each on 60 vCPUs (AMD EPYC, Intel Xeon).", "r²SCAN+rVV10 single point of a slab in our DFT code, 4 runs (108 to 120 atoms): 135 to 239 s each on 16 vCPUs (AMD EPYC, Intel Xeon)."]}